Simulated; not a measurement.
{"series": "Si(CH3)(N(C(CH3)(NCH3))(CH3))* → SiN(C(CH3)(NCH3))(CH3)* + CH3*, on the clean faces of conductors", "what_changes": "the face", "about": "These values are gathered from the members' own records, and the series may have further members that aren't given here. A pair of members is compared in the methods that have both. The methods disagree on it if two put it in opposite orders, each by more than any stated margin, and it's otherwise too close to tell if one is within that margin. Signs are counted likewise. A percentage is null where the mean size is within the margin. Agreement between methods doesn't show that they're right.", "quantities": [{"quantity": "the reaction's energy, in eV", "methods_and_checks": ["Plane-wave PAW DFT. rev-vdW-DF2 made the structures and vibrations, from starts that learned potentials proposed, and r²SCAN+rVV10, optB88-vdW and RPBE are single points on those structures. optB88-vdW is close kin to rev-vdW-DF2, so their agreement shows little, and RPBE has no dispersion, so it binds large fragments too weakly. A star marks what is adsorbed. Each fragment is alone in its cell on a clean face, where a film that grows is crowded and rough. Energies are electronic, with no zero-point energy unless they say so. Against 9 binding energies of H, O and small molecules on Ru, Rh and Ir, derived from measurements, the mean absolute error was 0.33 eV (29% of the mean size) in rev-vdW-DF2, 0.49 (43%) in r²SCAN+rVV10, 0.33 (29%) in optB88-vdW and 0.29 (25%) in RPBE. In rev-vdW-DF2, all of them were too strong. RPBE's error is mostly that of NH₃ and two alkanes, which it binds too weakly or not at all. In rev-vdW-DF2, 7 differences between them of over 0.2 eV (0.61 on average) were 25% off, and 100% had the right sign. So rev-vdW-DF2 missed our pass mark (0.2 eV and 25%, with differences under 50% off and 85% right in sign). Trends between faces are barely tested. No measured case had a halogen, a precursor or a large ligand, or was on Mo or a compound."], "members": [{"member": "Co(0001)", "rev-vdW-DF2": 0.43, "r²SCAN+rVV10": 0.26, "optB88-vdW": 0.51, "RPBE": 0.22}, {"member": "Cu(111)", "rev-vdW-DF2": 0.88, "r²SCAN+rVV10": 0.77, "optB88-vdW": 0.98, "RPBE": 0.73}, {"member": "Ir(111)", "rev-vdW-DF2": 0.71, "r²SCAN+rVV10": 0.72, "optB88-vdW": 0.7, "RPBE": 0.46}, {"member": "Ni(111)", "rev-vdW-DF2": 0.39, "r²SCAN+rVV10": 0.46, "optB88-vdW": 0.48, "RPBE": 0.21}, {"member": "Ru(0001)", "rev-vdW-DF2": 0.28, "r²SCAN+rVV10": 0.25, "optB88-vdW": 0.42, "RPBE": 0.6}], "agreement": {"margin": 0.05, "all methods but RPBE": {"on_each_member's_sign": {"agree": 5, "disagree": 0}, "on_each_pair's_order": {"agree": 7, "disagree": 0, "too_close_to_tell": 3}}, "all methods": {"on_each_member's_sign": {"agree": 5, "disagree": 0}, "on_each_pair's_order": {"agree": 5, "disagree": 3, "too_close_to_tell": 2}}, "r²SCAN+rVV10 against rev-vdW-DF2": {"on_each_member's_sign": {"agree": 5, "disagree": 0}, "on_each_pair's_order": {"agree": 7, "disagree": 0, "too_close_to_tell": 3}, "mean_difference": -0.046, "mean_absolute_difference_as_percent_of_the_mean_size": 14.5, "mean_absolute_difference_in_changes_between_members_as_percent_of_their_mean_size": 39.5}, "optB88-vdW against rev-vdW-DF2": {"on_each_member's_sign": {"agree": 5, "disagree": 0}, "on_each_pair's_order": {"agree": 9, "disagree": 0, "too_close_to_tell": 1}, "mean_difference": 0.08, "mean_absolute_difference_as_percent_of_the_mean_size": 15.6, "mean_absolute_difference_in_changes_between_members_as_percent_of_their_mean_size": 21.1}, "RPBE against rev-vdW-DF2": {"on_each_member's_sign": {"agree": 5, "disagree": 0}, "on_each_pair's_order": {"agree": 6, "disagree": 3, "too_close_to_tell": 1}, "mean_difference": -0.094, "mean_absolute_difference_as_percent_of_the_mean_size": 41.3, "mean_absolute_difference_in_changes_between_members_as_percent_of_their_mean_size": 78.9}}}, {"quantity": "the barrier, as the rise from the reactants to the highest of them, the top and the products, in eV", "methods_and_checks": ["Plane-wave PAW DFT. rev-vdW-DF2 made the structures and vibrations, from starts that learned potentials proposed, and r²SCAN+rVV10, optB88-vdW and RPBE are single points on those structures. optB88-vdW is close kin to rev-vdW-DF2, so their agreement shows little, and RPBE has no dispersion, so it binds large fragments too weakly. A star marks what is adsorbed. Each fragment is alone in its cell on a clean face, where a film that grows is crowded and rough. Energies are electronic, with no zero-point energy unless they say so. Against 15 barriers of small molecules on Ru, Rh, Ir and NiAl, derived from measurements (three are those of functionals that match molecular beams, one of them RPBE), the mean absolute error was 0.41 eV (46% of the mean size) in rev-vdW-DF2, 0.50 (55%) in r²SCAN+rVV10, 0.35 (39%) in optB88-vdW and 0.16 (18%) in RPBE. On average rev-vdW-DF2 put the 7 from the gas 0.56 eV (77%) too low, the 5 splittings on the surface 0.29 eV (31%) too low and the 3 recombinations 0.28 eV (22%) too high. In rev-vdW-DF2, 29 differences between them of over 0.2 eV (0.87 on average) were 58% off, and 86% had the right sign. So rev-vdW-DF2 missed our pass mark (0.2 eV and 25%, with differences under 50% off and 85% right in sign). RPBE met it. Trends between faces are barely tested. No measured case had a halogen, a precursor or a large ligand, or was on Mo or a silicide."], "members": [{"member": "Co(0001)", "rev-vdW-DF2": 1.25, "r²SCAN+rVV10": 1.26, "optB88-vdW": 1.29, "RPBE": 1.22}, {"member": "Cu(111)", "rev-vdW-DF2": 1.39, "r²SCAN+rVV10": 1.43, "optB88-vdW": 1.41, "RPBE": 1.29}, {"member": "Ir(111)", "rev-vdW-DF2": 1.59, "r²SCAN+rVV10": 1.63, "optB88-vdW": 1.6, "RPBE": 1.56}, {"member": "Ni(111)", "rev-vdW-DF2": 1.12, "r²SCAN+rVV10": 1.28, "optB88-vdW": 1.13, "RPBE": 0.96}, {"member": "Ru(0001)", "rev-vdW-DF2": 1.29, "r²SCAN+rVV10": 1.28, "optB88-vdW": 1.28, "RPBE": 1.33}], "agreement": {"margin": 0.05, "all methods but RPBE": {"on_each_member's_sign": {"agree": 5, "disagree": 0}, "on_each_pair's_order": {"agree": 7, "disagree": 0, "too_close_to_tell": 3}}, "all methods": {"on_each_member's_sign": {"agree": 5, "disagree": 0}, "on_each_pair's_order": {"agree": 6, "disagree": 0, "too_close_to_tell": 4}}, "r²SCAN+rVV10 against rev-vdW-DF2": {"on_each_member's_sign": {"agree": 5, "disagree": 0}, "on_each_pair's_order": {"agree": 7, "disagree": 0, "too_close_to_tell": 3}, "mean_difference": 0.048, "mean_absolute_difference_as_percent_of_the_mean_size": 3.9, "mean_absolute_difference_in_changes_between_members_as_percent_of_their_mean_size": 34.3}, "optB88-vdW against rev-vdW-DF2": {"on_each_member's_sign": {"agree": 5, "disagree": 0}, "on_each_pair's_order": {"agree": 9, "disagree": 0, "too_close_to_tell": 1}, "mean_difference": 0.014, "mean_absolute_difference_as_percent_of_the_mean_size": 1.4, "mean_absolute_difference_in_changes_between_members_as_percent_of_their_mean_size": 10.2}, "RPBE against rev-vdW-DF2": {"on_each_member's_sign": {"agree": 5, "disagree": 0}, "on_each_pair's_order": {"agree": 8, "disagree": 0, "too_close_to_tell": 2}, "mean_difference": -0.056, "mean_absolute_difference_as_percent_of_the_mean_size": 5.4, "mean_absolute_difference_in_changes_between_members_as_percent_of_their_mean_size": 43.5}}}]}